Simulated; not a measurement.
{"formula": "K2SrCeF8", "space_group": "I-4m2", "property": "electric field gradients and quadrupole couplings", "method": {"name": "r²SCAN", "program": "dft", "known_error": "In our tests on 74 crystals, 83 quadrupole couplings of various elements lay typically 10% from the measured ones, and within 25% four times in five, though small ones can be far off."}, "notes": ["The gradients are for atoms at rest. Vzz is the tensor's principal value of largest size. A coupling is the size of eQVzz/h, for the isotope's tabulated quadrupole moment Q (Stone, IAEA, INDC(NDS)-0833, 2021). A site's number counts its element's sites in the structure's order.", "Spin–orbit coupling is left out, which can move the gradients at and beside Ce. In our tests it moved some heavy elements' by next to nothing, and Bi's in Bi₂Se₃ by over half.", "The remaining notes are on the crystal's structure and ground state.", "The gap of a halide in r²SCAN is typically 25 to 35% too narrow, by our tests."], "structure": {"cell": {"a": 5.901, "c": 11.299}, "sites": [["K", "2a", 0, 0, 0], ["K", "2c", 0, 0.5, 0.25], ["Sr", "2b", 0, 0, 0.5], ["Ce", "2d", 0, 0.5, 0.75], ["F", "16j", 0.2148, 0.2692, 0.6324]], "relaxed_in": "r²SCAN", "starting_structure": "a calculated one from the Alexandria database"}, "values": {"sites": {"K1": {"Vzz_1e21_V_per_m2": 0.115, "asymmetry": 0.0, "Vzz_axis": "along c", "isotope": "39K", "quadrupole_coupling_size_MHz": 0.168, "highest_NQR_line_MHz": 0.084}, "K2": {"Vzz_1e21_V_per_m2": 1.93, "asymmetry": 0.0, "Vzz_axis": "along c", "isotope": "39K", "quadrupole_coupling_size_MHz": 2.81, "highest_NQR_line_MHz": 1.41}, "Sr": {"Vzz_1e21_V_per_m2": -1.16, "asymmetry": 0.0, "isotope": "87Sr", "quadrupole_coupling_size_MHz": 8.58, "highest_NQR_line_MHz": 1.43}, "Ce": {"Vzz_1e21_V_per_m2": -0.88, "asymmetry": 0.0}, "F": {"Vzz_1e21_V_per_m2": 4.16, "asymmetry": 0.07}}}, "ground_state": {"method": "r²SCAN", "program": "dft", "energy_above_hull_meV_per_atom": 7, "magnetic_order": "none"}, "run_times": {"this_property": ["r²SCAN single point with electric field gradients (12 atoms, 200 k-points): 26 s on 4 vCPUs (Intel Xeon)."]}}